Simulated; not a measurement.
{"step": "Al(N(CH3)2)2* → Al(N(CH3)2)* + N(CH3)2*", "face": "RuAl(100)", "about": "Part of a network of reactions for the thermal atomic layer deposition of RuAl on itself. The slab was cut from the crystal at rev-vdW-DF2's lattice (a = 2.993 Å), and is 8.8 Å thick, with its lowest 57% of atoms held and Al outermost. In rev-vdW-DF2 it had the lowest surface energy of 8 endings of 5 low-index faces that aren't polar, each in its smallest cell, at chemical potentials midway between those of the film's equilibria with its two neighbouring solids. In rev-vdW-DF2's tests of this slab with Cl, CO and an adatom, a finer k-mesh than the energies' moved an energy of adsorption by up to 0.02 eV (0.9%), a wider cell (where the site was the same) by 0.02 eV (0.9%), and more held layers by 0.02 eV (1.2%), where the percentages are of those energies' mean size.", "method": "Plane-wave PAW DFT in our DFT code. rev-vdW-DF2 made the structures and vibrations, from starts that learned potentials proposed, and r²SCAN+rVV10, optB88-vdW and RPBE are single points on those structures. optB88-vdW is close kin to rev-vdW-DF2, so their agreement shows little, and RPBE has no dispersion, so it binds large fragments too weakly. A star marks what is adsorbed. Each fragment is alone in its cell on a clean face, where a film that grows is crowded and rough. Energies are electronic, with no zero-point energy unless they say so. The slab is Al48Ru36, with its lowest 48 atoms held, in a cell of 1.07 nm² by 25 Å, with a dipole correction. Its k-mesh is 2×2 shifted for structures and 3×3 for energies, which are extrapolated from a Gaussian smearing of 0.2 eV. Each energy had a search for lower electronic states. rev-vdW-DF2's also tested for a magnet, and the other methods have spin only where it found one. Wavenumbers are with the slab held still, so by the reduced mass the stretch of a bond to one of its atoms is too low, by up to about half where that atom is much the lighter. Reactants and products are each at their lowest found, and apart, from runs that aren't among those timed here. Atoms count as bonded within 1.22 times the sum of their covalent radii plus 0.1 Å, and hollows of different stacking aren't told apart.", "search": "The learned potential PET-MAD began 18 scans and 40 guesses with the bonds half made, and refined the lowest, which it also tried at 24 other places. Another learned potential climbed from 32 copies of the lowest tops. DFT tried 2 of the lowest paths, and a lower one may exist. Moves between sites and conformers are taken to be faster than the step. One calculator jumped between all these structures, which is the likely cause of any warning on its trajectory's energy.", "known_errors": ["Against 15 barriers of small molecules on Ru, Rh, Ir and NiAl, derived from measurements (three are those of functionals that match molecular beams, one of them RPBE), the mean absolute error was 0.41 eV (46% of the mean size) in rev-vdW-DF2, 0.50 (55%) in r²SCAN+rVV10, 0.35 (39%) in optB88-vdW and 0.16 (18%) in RPBE. On average rev-vdW-DF2 put the 7 from the gas 0.56 eV (77%) too low, the 5 splittings on the surface 0.29 eV (31%) too low and the 3 recombinations 0.28 eV (22%) too high. In rev-vdW-DF2, 29 differences between them of over 0.2 eV (0.87 on average) were 58% off, and 86% had the right sign. So rev-vdW-DF2 missed our pass mark (0.2 eV and 25%, with differences under 50% off and 85% right in sign). RPBE met it. Trends between faces are barely tested. No measured case had a halogen, a precursor or a large ligand, or was on Mo or a silicide.", "In all 26 whole reactions that were checked against tabulated enthalpies (of metal halides, carbonyls and RuO₄), all four methods put the way from the gaseous precursor to the film too far uphill, by a mean 1.6 to 1.9 eV a molecule (47% to 57% of the mean size). Their spread doesn't show this error, and how it's shared among the steps is unknown.", "A random 162 steps were searched again on PET-MAD alone, about three times as hard and from another seed. In rev-vdW-DF2 its top was over 0.1 eV lower (about 14% of a typical barrier) in 24, and that much higher in 11. Only 10 of the lower ones were converged saddles that lead to the products, and those were at most 0.5 eV lower.", "As a test of the program alone, VASP made r²SCAN+rVV10 single points on the same structures for 1099 steps of smaller fragments without spin. Its barriers differed from our DFT code's by a mean 0.004 eV (0.6% of their mean size), and by at most 0.03."], "outcome": "The top is a saddle that was converged on DFT's forces, with a negative curvature along its mode. DFT relaxations from its two sides gave the structures before and after it. Those could stop at 0.05 eV/Å, so either may be a shelf and no true minimum.", "top_above_the_reactants_eV": {"rev-vdW-DF2": 0.94, "r²SCAN+rVV10": 1.16, "optB88-vdW": 0.92, "RPBE": 0.98, "range": "0.24 eV, 24% of their mean size (0.24 eV without RPBE)"}, "reaction_energy_eV": {"rev-vdW-DF2": 0.53, "r²SCAN+rVV10": 0.81, "optB88-vdW": 0.52, "RPBE": 0.42, "range": "0.39 eV, 68% of their mean size (0.29 eV without RPBE)", "signs": "agree"}, "rates": {"about": "By transition-state theory, at kT/h over the highest in free energy of the top and the two sides, with no tunnelling, diffusion or count of equivalent paths. Where two fragments meet, a constant is per site, and is to be multiplied by both coverages. The adsorbate's atoms vibrate harmonically on a rigid slab, with imaginary modes and those under 50 cm⁻¹ raised to that, which understates the entropy of what is loosely bound.", "°C": [200, 300, 400], "forward": {"rev-vdW-DF2_zero_point_change_to_the_top_eV": -0.06, "rev-vdW-DF2_prefactor_over_the_top_at_300_°C_per_s": "1.1e+13", "log10_rate_constant_per_s": {"rev-vdW-DF2": [3.6, 5.3, 6.5], "r²SCAN+rVV10": [1.3, 3.4, 4.9], "optB88-vdW": [3.8, 5.5, 6.6], "RPBE": [3.2, 5.0, 6.2], "range": [2.5, 2.1, 1.7], "range_without_RPBE": [2.5, 2.1, 1.7]}}, "backward": {"rev-vdW-DF2_zero_point_change_to_the_top_eV": -0.02, "rev-vdW-DF2_prefactor_over_the_top_at_300_°C_per_s": "3.7e+12", "log10_rate_constant_per_s": {"rev-vdW-DF2": [8.4, 9.1, 9.6], "r²SCAN+rVV10": [9.1, 9.7, 10.2], "optB88-vdW": [8.5, 9.3, 9.8], "RPBE": [6.8, 7.8, 8.6], "range": [2.3, 1.9, 1.6], "range_without_RPBE": [0.7, 0.6, 0.6]}}}, "in_rev-vdW-DF2": {"apart": {"Al(N(CH3)2)2*": "Al to 4 Al and 1 Ru; N to 1 Al (×2)", "Al(N(CH3)2)*": "Al to 4 Al; N to 1 Al", "N(CH3)2*": "N to 2 Al"}, "along_the_path": {"before": {"eV_against_the_top_on_the_structures_mesh": -0.71, "parting_Al1–N6_Å": 2.02, "bonded": "Al to 4 Al and 1 Ru; N to 1 Al (×2)"}, "top": {"eV_against_the_top_on_the_structures_mesh": 0.0, "parting_Al1–N6_Å": 3.14, "bonded": "Al to 4 Al and 1 Ru; N to 1 Al (×2)"}, "after": {"eV_against_the_top_on_the_structures_mesh": -0.35, "parting_Al1–N6_Å": 3.8, "bonded": "Al to 4 Al and 1 Ru; N to 2 Al; N to 1 Al"}}, "at_the_top": {"bonds_to_the_slab_Å": {"Al1–Al(s)": [2.66, 2.74, 2.75, 2.9], "Al1–Ru(s)": [2.73], "N6–Al(s)": [1.94], "N15–Al(s)": [2.0]}, "own_bonds_Å": {"C2–N6": 1.45, "N6–C7": 1.46, "Al1–N15": 2.03, "C11–N15": 1.48, "N15–C16": 1.47}, "bader_charge_e": -1.05, "bader_charges_e": {"Al1": 0.75, "C2": 0.34, "N6": -1.36, "C7": 0.32, "C11": 0.29, "N15": -1.5, "C16": 0.3}, "work_function_eV": {"clean": 3.36, "with_it": 3.38}, "d_band_centre_of_the_bonded_atoms_when_clean_eV": -1.24, "largest_move_of_a_slab_atom_Å": 0.35, "wavenumbers_cm-1": "141i 89 92 102 117 131 169 181 194 203 226 234 255 259 265 275 295 315 421 479 481 899 919 1025 1026 1065 1070 1102 1108 1117 1131 1199 1207 1375 1377 1393 1398 1404 1410 1415 1427 1430 1437 1445 1450 2828 2835 2865 2869 2873 2878 2908 2920 2929 2964 2991 3034", "structure_Å": "Al1 0.00 0.00 1.75; C2 -3.88 -0.99 2.83; H3 -4.07 -1.91 2.26; H4 -3.36 -1.27 3.76; H5 -4.87 -0.58 3.13; N6 -3.13 -0.02 2.05; C7 -2.95 1.18 2.87; H8 -3.93 1.59 3.19; H9 -2.36 0.98 3.78; H10 -2.41 1.96 2.31; C11 1.50 -2.19 2.93; H12 1.41 -1.85 3.98; H13 1.76 -3.26 2.93; H14 2.33 -1.63 2.46; N15 0.24 -1.96 2.20; C16 -0.84 -2.63 2.94; H17 -1.79 -2.53 2.40; H18 -0.96 -2.19 3.95; H19 -0.62 -3.71 3.05; Ru(s) -0.22 -0.11 -0.96; Al(s) -2.46 -0.41 0.27; Al(s) 0.25 -2.28 0.23; Al(s) 2.01 0.40 0.05; Al(s) -0.59 2.08 0.07"}}, "run_times": ["a search for a fragment's poses with the learned potential PET-MAD (103 atoms): 697 s on 16 vCPUs (AMD EPYC).", "a search for a step's saddles with the learned potential PET-MAD (103 atoms): 1,436 s on 16 vCPUs (AMD EPYC).", "rev-vdW-DF2 search for a saddle and its ends in our DFT code, with the learned potential PET-MAD choosing the steps (103 atoms): 588 s on 16 vCPUs (AMD EPYC).", "rev-vdW-DF2 relaxation of a slab in our DFT code (84 atoms): 28 s on 16 vCPUs (AMD EPYC).", "rev-vdW-DF2 single point on a slab in our DFT code, with a search for lower electronic states, 3 runs (84 to 103 atoms): 19 to 265 s each on 16 vCPUs (AMD EPYC).", "r²SCAN+rVV10 single point on a slab in our DFT code, with a search for lower electronic states, 2 runs (84 to 103 atoms): 89 to 169 s each on 16 vCPUs (AMD EPYC).", "optB88-vdW single point on a slab in our DFT code, with a search for lower electronic states, 2 runs (84 to 103 atoms): 42 to 47 s each on 16 vCPUs (AMD EPYC).", "RPBE single point on a slab in our DFT code, with a search for lower electronic states, 2 runs (84 to 103 atoms): 21 to 43 s each on 16 vCPUs (AMD EPYC).", "searches for saddles and their ends with a learned potential, and not DFT (103 atoms): 24 s on one shared H100.", "rev-vdW-DF2 force constants of an adsorbate by finite differences in our DFT code, 4 runs (103 atoms): 418 to 577 s each on 16 vCPUs (AMD EPYC)."]}